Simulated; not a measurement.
{"formula": "TiOCl", "space_group": "Pmmn", "property": "a calculation that gave no result", "of": {"calculation": "magnetocrystalline anisotropy", "settings": {"functional": "r2SCAN", "self-consistent": false}}, "method": {"name": "magnetocrystalline anisotropy, for the crystal as relaxed in r²SCAN+U+rVV10 (U = 1.4 eV on Ti)", "program": "dft"}, "notes": ["The remaining notes are on the crystal's structure and ground state.", "r²SCAN+U+rVV10 can choose the wrong magnetic order, or give one to a crystal that really has none.", "A U can give moments to a compound with one d electron that really has none, as it does the metal SrVO₃, and VO₂, whose ions really pair."], "structure": {"origin_choice": 2, "cell": {"a": 3.414, "b": 3.774, "c": 7.973}, "sites": [["Ti", "2a", 0.25, 0.25, 0.1204], ["O", "2b", 0.25, 0.75, 0.0549], ["Cl", "2b", 0.25, 0.75, 0.6654]], "relaxed_in": "r²SCAN+U+rVV10 (U = 1.4 eV on Ti)", "starting_structure": "a measured one from the Crystallography Open Database"}, "ground_state": {"method": "r²SCAN+U+rVV10", "program": "dft", "energy_above_hull_meV_per_atom": 0, "magnetic_order": "antiferromagnetic"}, "notes_on_the_results": {"notes": ["The anisotropy is not settled, since second variation couldn't be solved, and self-consistent runs alone aren't made for an order of so low a symmetry. The finest k-mesh has 72 points, with a smearing of 0.05 eV."]}, "run_times": {"this_calculation": ["r²SCAN single point with force-theorem magnetic anisotropy, stopped by an error (12 atoms, 54 k-points, spin-polarised): 22 s on 16 vCPUs (AMD EPYC).", "r²SCAN single point, 2 runs (12 atoms, spin-polarised): 22 s (54 k-points) and 26 s (72 k-points) on 4 vCPUs (AMD EPYC).", "pymatgen, Ewald sums of magnetic dipoles: 1 s on 4 vCPUs (Intel Xeon).", "Together these used 9.1 vCPU-minutes."]}}